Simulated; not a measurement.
{"film": "amorphous In–Ga–Zn oxide (In:Ga:Zn = 10:1:1)", "defect": "one added H", "method": "Plane-wave PAW DFT in our DFT code, at the one k-point (¼, ¼, ¼) and at the film's own fixed lattice. r²SCAN found the structures, with the middle of a smooth cutoff at 330 eV in the searches and then at 540 eV. HSE06, DD-PBE0 and HISS are single points at those structures, at 510 eV. DD-PBE0 has 1/ε∞ = 0.25 of exact exchange, by the film's calculated ε∞, and HISS is a double range-separated hybrid. An even number of electrons was relaxed without spin, and then tested for a lower magnetic state in r²SCAN, but in the hybrids only at saddles with a narrow gap. \"HSE06, relaxed\" is no single point, but has each structure converged again in HSE06. At each charge DFT relaxed starting structures about the site, and for a full shell that stayed there a learned potential proposed more. The lowest form at the site was taken, which needn't be the lowest in the cell. Where hops were searched, it then settled, step by step, into any lower minimum that it reaches with its electrons kept, either over less than 0.2 eV or, if that minimum is no hop away, by a way no higher than its lowest hop. Values are for the settled form unless they say otherwise. H was searched throughout one sphere, of radius 3.5 Å about an O, so its forms lie at different places. At +1 it's a hydroxyl. At −1 it was searched as H⁻ on metal, and separately as a hydroxyl beside two electrons that metals trap within 4.2 Å of the H, and a level takes the lower of those in each method unless it says otherwise. That second search mostly began by drawing two metals together as the O between them made way. It had no learned potential, hops or settling, so how fast its form arises is unknown, and charge 0 wasn't started from it. A formation energy has the Fermi level at the conduction edge, counts O from ½O₂ and H from ½H₂ at rest, and has Kumagai and Oba's correction for a charge's images. A level (q/q′) is the Fermi level at which those charges tie. Levels are counted from the same method's conduction edge in the perfect cell, with its atoms at rest, so a negative one is in the gap and a positive one in the band. A hop moves an O or H by over 1.5 Å to another site, or changes what an H is bonded to. It keeps any trapped electrons at every minimum and saddle on its way, and in r²SCAN has a barrier back of at least 0.15 eV. Its barrier is r²SCAN's highest saddle over the start, with no zero-point energy or correction for images. Where it has several, those within 0.1 eV of that one were tested too, and some lower ones, as where its prefactor is large. Its rate adds the waiting time over any of them that lengthens the wait by a quarter or more in some method. An untested one may still be the slowest. A rate is along that one way, and counts no time in any minimum but the start. A hop's end may fall further. A single hop may be undone, so these aren't the activation energies of diffusion. Rates are from harmonic transition-state theory with quantum modes and no thermal expansion, times Skodje and Truhlar's tunnelling factor for a parabolic barrier. A prefactor is one saddle's rate divided by exp(−barrier/kT), so it includes the zero-point energy, which the barrier leaves out. Every method's rate has r²SCAN's prefactor, in which any other mode within 15 cm⁻¹ of zero counts as 15. A site that has no such form, as one that traps nothing, has no value. A hop is a site's lowest of its sort in r²SCAN, even where the defect would sooner ionise. A site has no value where none of that sort was converged, and may have none where its search suggests a lower one, so those that have one needn't be typical. Nor has it one in a method in which the hop is shallow, with a filled level at its start or a counted saddle over the conduction edge or within 0.3 eV of it. Two sites of a cell that give the same values, as where they lead to one form, count once. Each quantity is over the sites that have it in all the methods shown, and a method that lacks over a fifth of its sites isn't shown. Sites are grouped by the metals about the vacant site, the hydroxyl's O or the hydride, and for a level about the O that was taken out.", "film's_making": "The film is modelled by 7 cubic, periodic and stoichiometric cells of 177 atoms, with no surface and no hydrogen of their own. A learned potential cooled each from a melt, at 30 K/ps from 1,900 to 700 K, at no pressure. Most compositions were cooled more slowly, but those like this one then tend to crystallise. 1 more of this film's cells was dropped for beginning to crystallise. r²SCAN relaxed the cells to zero pressure, though a cube keeps a shear stress of about 1 GPa, and aged them: it put a vacancy (neutral, and +2) or a proton at each O, or a hydride beside each metal atom, relaxed, undid that and relaxed again, and kept any form that was over 0.04 eV lower with no O–O or metal–metal bond. A wider search can still find lower ones. A sputtered or ALD film isn't made so, and its structure may differ.", "known_errors": {"levels": "At 34 sites r²SCAN's search was repeated with twice the effort and another seed. Of their 60 forms, 49 kept their energy within 0.05 eV. Seven came out lower, by up to 0.4 eV (about 30% of r²SCAN's gap), and four higher, by up to 0.75. Forms in five compositions were relaxed again in cells eight times as large, in r²SCAN at the lower cutoff and with no new search. Some bare vacancies then gave their electrons to the band, and fell by 0.4 to 1.5 eV (30% of r²SCAN's gap or more), so the small cell can hold forms that a film wouldn't. They were all three neutral ones whose filled level lay within 0.3 eV of the conduction edge, three of 13 from there to 0.7, and seven of nine at +1 within 0.6, but none of 13 deeper forms. With electrons kept at the defect, 39 levels moved by 0.05 eV (root mean square; 4% of that gap), and 81 formation energies by 0.06, but 20 others, in which more than five atoms move over 0.5 Å, by 0.18 (15%). At the same structures, 16 r²SCAN levels differed in VASP by 0.04 eV, and 40 formation energies by 0.07 (root mean squares; 3 and 5% of the gap). From each method's conduction edge, 29 levels lay on average 0.57 eV higher in r²SCAN than in the RPA with G₀W₀'s edge, and 0.40 higher in HSE06 (19 and 14% of G₀W₀'s gap). DD-PBE0's and HISS's differed from the RPA's by 2 and 5% of it (root mean squares), though their gaps are 17% wider. Those tests were made before the hydroxyl was searched at −1. With about twice the starts its energy stayed within 0.05 eV at 17 of 24 sites, fell at six, by up to 0.3 eV (about 25% of r²SCAN's gap), and rose at one, by 0.4. A site then also starts from the whole cell's other minima, which lowered about one in eight, by a median of 0.3 eV and up to 1.2. Others may be missed by as much. In cells eight times as large, 20 forms with two electrons trapped beside one H were relaxed again too. Five of the nine whose filled level lay over r²SCAN's conduction edge or within 0.3 eV of it gave them to the band, but none of 11 deeper ones. With their electrons kept, their levels moved by 0.05 eV (root mean square; 3% of r²SCAN's gap). With the hydroxyl, 13 r²SCAN levels differed in VASP by 0.02 eV (2% of the gap), and 11 lay on average 0.57 eV over the RPA's, HSE06's 0.36 over, DD-PBE0's 0.04 under and HISS's 0.06 over (19, 12, 1 and 2% of G₀W₀'s gap). The correction for images puts its whole charge at the H, which by a model of two point charges lowers its level by about 0.02 eV.", "hops": "At 34 sites r²SCAN's search was repeated with twice the effort and another seed. Of their 50 lowest barriers, 37 stayed within 0.05 eV. The rest moved by a median of 24%, and three several-fold, mostly as the defect began in another form. At the full cutoff and with opposite finite differences, 12 hops' r²SCAN prefactors moved by 0.08 of a decade (root mean square; 20%), but the harmonic approximation itself wasn't tested. Converged again in cells eight times as large, in r²SCAN at the lower cutoff, 61 barriers moved by 0.10 eV (root mean square; 12% of their mean), and most where the defect rearranges the film widely. Nine more had saddles whose filled level lay over r²SCAN's conduction edge or within 0.3 eV of it, and at least four of those ionised. Even with their electrons kept at the defect, the nine fell by 25% on average (17% in HSE06 at those structures), and two by over 75%. At the same structures, 31 r²SCAN barriers differed in VASP by 0.05 eV (root mean square; 6%). Against the RPA at the same structures, 36 barriers of defects with H were on average 12% lower in r²SCAN, and 7 to 8% in HSE06 and DD-PBE0, while HISS's scattered by 12%. For 24 of bare vacancies, the root mean square difference was 5% in HSE06 and DD-PBE0, 10% in r²SCAN and 14% in HISS. "}, "lab_check": {"levels": "We found no measured thermodynamic level or formation energy of this defect in an amorphous film, so those and their trends with composition are unchecked. r²SCAN and HSE06 make H a shallow donor in crystalline ZnO, In₂O₃ and β-Ga₂O₃, as H or muonium is observed to be, while DD-PBE0 and HISS put its (+1/−1) level 0.3 eV under β-Ga₂O₃'s conduction edge. In dense amorphous InGaZnO₄ each method makes the lowest H⁺ stabler than the lowest H⁻ up to the conduction edge, in all eight cells, and in HSE06 no neutral atom was stable at any of 58 sites, as measured carriers and muons imply. A hydroxyl beside two trapped electrons, which was searched after that check, is stabler than the cell's lowest H⁺ at the edge in one of them in DD-PBE0 and HISS, and in none in r²SCAN or HSE06. With no bar set, H⁻'s filled level there (at the 50 or so sites where it stood out from the valence band) was on average 27% shallower in HSE06 than a measured state that grows with H but may be OH's, and 3 to 6% deeper in HISS and DD-PBE0. Five of hydrogen's harmonic wavenumbers in crystalline ZnO and In₂O₃ were 5.3% from measured ones in r²SCAN (root mean square, with the stretches' anharmonicity taken out), which just misses our bar of 5%. HSE06's gap of amorphous InGaZnO₄ is 21% under measured ones, and DD-PBE0's and HISS's are 8 to 9% over.", "hops": "We found no measurement of single hops in a film, or of H⁻'s, so only H⁺'s long-range diffusion was tested. For H⁺ in crystalline In₂O₃, HSE06's diffusivity at 450 °C was 6 times the measured one, within our bar of 30 times, but its activation energy was 44% (0.21 eV) too high, which misses our bar of 25%. In amorphous InGaZnO₄, HSE06's diffusivity (a geometric mean of eight cells) was off from four measured ones by a factor of 12 (from the logarithms' root mean square), within the bar of 30, being about 12 times too low at 100 °C and 19 times too high at 400. Its activation energy was 54% (0.44 eV) over the slope through those four, which misses the bar of 25%, and the other methods' were 46 to 68% over. The search was widened after the first comparison, in which HSE06 had a factor of 14 and 61%. The four are from one study, by way of a later paper's figure, of films rich in H whose ratio we took to be 1:1:1, and don't lie on one line: deuterium's slope up to 200 °C is 0.89 eV, and H's from 300 °C is 1.29. In crystalline ZnO, where we set no bar as measured slopes disagree, HSE06's diffusivity at 300 °C was about 85 times two measured ones, which traps may lower. Models of films' anneals and transistors' drift that were built on like calculations have missed their tests against measurements."}, "density_g/cm³": 6.57, "sites": "28 in 7 cells, each chosen at random, apart from its cell's others", "of_which_are_in_a_lower_form_of_their_cell,_to_which_the_defect_led,_and_needn't_be_typical": 1, "the level (+1/−1) from the conduction edge, in eV": {"sites": 23, "note": "At 13 of those 23 sites it rests on a form that is shallow in r²SCAN, with a filled level over the conduction edge or within 0.3 eV of it, and half or more of such forms ionised in a larger cell."}, "the level (+1/−1) from the conduction edge once each charge has made the most downhill of its lowest few hops, if any, in eV": {"sites": 24, "note": "At 13 of those 24 sites it rests on a form that is shallow in r²SCAN, with a filled level over the conduction edge or within 0.3 eV of it, and half or more of such forms ionised in a larger cell."}, "the formation energy at charge +1, in eV": {"sites": 24}, "the formation energy at charge −1, in eV": {"sites": 26, "note": "At 15 of those 26 sites it rests on a form that is shallow in r²SCAN, with a filled level over the conduction edge or within 0.3 eV of it, and half or more of such forms ionised in a larger cell."}, "the highest filled Kohn–Sham level with over 8% on H, where that is near or over the valence edge, at charge −1, from the conduction edge, in eV": {"sites": 21, "note": "It leaves out any site whose level is buried in the valence band in one of these methods, and so may be too shallow."}, "the trapped electrons' Kohn–Sham level, where it's the highest filled one, at charge −1, from the conduction edge, in eV": {"sites": 28, "note": "It leaves out any site whose level is buried in the valence band in one of these methods, and so may be too shallow. At 21 of those 28 sites it rests on a form that is shallow in r²SCAN, with a filled level over the conduction edge or within 0.3 eV of it, and half or more of such forms ionised in a larger cell."}, "the level (+1/−1) from the conduction edge with H⁻ alone at −1, in eV": {"sites": 27}, "the formation energy at charge −1 with H⁻ alone, in eV": {"sites": 23}, "the energy at charge −1 of the hydroxyl beside trapped electrons, over H⁻'s, in eV": {"sites": 23, "note": "At 18 of those 23 sites it rests on a form that is shallow in r²SCAN, with a filled level over the conduction edge or within 0.3 eV of it, and half or more of such forms ionised in a larger cell."}, "log10 of the rate per second of the lowest hop found at charge +1 (the proton moves to another O), at 100 °C": {"sites": 20}, "log10 of the rate per second of the lowest hop found at charge +1 (the proton moves to another O), at 250 °C": {"sites": 20}, "log10 of the rate per second of the lowest hop found at charge +1 (the proton moves to another O), at 400 °C": {"sites": 20}, "log10 of the rate per second of the lowest hop found at charge −1 (H moves among the metals), at 100 °C": {"sites": 16}, "log10 of the rate per second of the lowest hop found at charge −1 (H moves among the metals), at 250 °C": {"sites": 16}, "log10 of the rate per second of the lowest hop found at charge −1 (H moves among the metals), at 400 °C": {"sites": 16}}